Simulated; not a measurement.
{"formula": "Fe6Ni5Zn", "space_group": "Cmmm", "property": "band gap", "method": {"name": "HSE06, without phonons or spin–orbit coupling", "program": "dft", "known_error": "In our tests HSE06 closed several narrow gaps, of up to 0.3 eV, and an optical one of 0.75 eV. A zero can also be false where the real crystal has a lower symmetry."}, "notes": ["The remaining notes are on the crystal's structure and ground state.", "r²SCAN puts the magnetic metals Cr, Fe and Co too low in energy beside many of their compounds, so one that has been made can seem unstable, most of all where that element is among its competing phases.", "r²SCAN can give a metal moments that are too large, or that the real one lacks, and can choose the wrong order."], "structure": {"cell": {"a": 3.555, "b": 10.603, "c": 7.25}, "sites": [["Fe", "4k", 0, 0, 0.2422], ["Fe", "8n", 0, 0.3315, 0.2445], ["Ni", "2b", 0.5, 0, 0], ["Ni", "4i", 0, 0.1665, 0], ["Ni", "4j", 0, 0.1678, 0.5], ["Zn", "2c", 0.5, 0, 0.5]], "relaxed_in": "r²SCAN", "starting_structure": "a calculated one from the Alexandria database"}, "values": {"band_gap_eV": 0.0}, "ground_state": {"method": "r²SCAN", "program": "dft", "energy_above_hull_meV_per_atom": 35, "band_gap_eV": 0.0, "magnetic_order": "ferromagnetic"}, "notes_on_the_results": {"notes": ["Neither spin has a gap at the Fermi level in HSE06."]}, "run_times": {"this_property": ["HSE06 single point with band energies (12 atoms, 108 k-points, bands at 11 k-points, spin-polarised): 2.5 min on 16 vCPUs (Intel Xeon).", "HSE06 single point (12 atoms, 108 k-points, spin-polarised): 1.9 min on 16 vCPUs (Intel Xeon).", "Together these used 70 vCPU-minutes."]}}